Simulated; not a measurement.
{"formula": "C9H10NO12Tb", "space_group": "P-1", "property": "Bader charges", "method": {"name": "r²SCAN+rVV10, with Bader's analysis of the density", "program": "our DFT code", "known_error": "In our tests on ten compounds of lanthanides with 4f in the core, our DFT code's charge on the lanthanide was 0.03 to 0.08 e higher than VASP's, and no other element's differed by more."}, "notes": ["Sites are numbered by element in the order of the structure's list, and are given only where an element's atoms differ by 0.05 e or more.", "A Bader charge is not an oxidation state: in a salt it's usually smaller, and in an alloy it also counts how the atoms share the space.", "Our own script averages the atoms' charges, and gives any maximum of the density on a bond between two like atoms of a non-metal or metalloid to those atoms.", "The remaining notes are on the crystal's structure and ground state.", "Tb is calculated as trivalent, with its 4f electrons held in the core, so their moment and levels are left out. Its PAW file is pslibrary's, regenerated with an added f projector that was set by agreement with VASP.", "Tb's filled 4f level can really lie above the anions' bands, and narrow the gap greatly.", "The gap in r²SCAN+rVV10 is usually too narrow, unless a real 4f level lies inside it."], "values": {"mean_charges_e": {"N": -1.35, "H": 0.59, "Tb": 2.32, "C": 0.92, "O": -1.27}, "charges_of_unlike_sites_e": {"H1": 0.66, "H2": 0.64, "H3": 0.65, "H4": 0.66, "H5": 0.11, "H6": 0.64, "H7": 0.64, "H8": 0.65, "H9": 0.63, "H10": 0.65, "C1": 1.79, "C2": 0.6, "C3": 0.58, "C4": 0.0, "C5": 1.77, "C6": 1.77, "C7": -0.01, "C8": 0.03, "C9": 1.77, "O1": -1.25, "O2": -1.25, "O3": -1.22, "O4": -1.28, "O5": -1.27, "O6": -1.27, "O7": -1.28, "O8": -1.28, "O9": -1.29, "O10": -1.27, "O11": -1.29, "O12": -1.28}, "mean_basin_volumes_Å3": {"N": 12.2, "H": 2.2, "Tb": 13.2, "C": 7.1, "O": 16.8}}, "structure": {"cell": {"a": 8.632, "b": 8.814, "c": 9.268, "alpha": 77.37, "beta": 81.16, "gamma": 70.31}, "sites": [["N", "2i", 0.0669, 0.2296, 0.4582], ["H", "2i", 0.2028, 0.6148, 0.0032], ["H", "2i", 0.178, 0.9822, 0.9205], ["H", "2i", 0.2205, 1.0382, 0.0574], ["H", "2i", 0.2439, 0.4666, 0.8322], ["H", "2i", 0.372, 0.6745, 0.3458], ["H", "2i", 0.407, 0.3254, 0.0095], ["H", "2i", 0.3572, 0.5771, 0.8141], ["H", "2i", 0.401, 0.0713, 0.8387], ["H", "2i", 0.4326, 0.1671, 0.6793], ["H", "2i", 0.4431, 0.8433, 0.9626], ["Tb", "2i", 0.354, 0.165, 0.3301], ["C", "2i", 0.009, 0.1154, 0.2699], ["C", "2i", 0.0313, 0.299, 0.5776], ["C", "2i", 0.049, 0.8053, 0.595], ["C", "2i", 0.1254, 0.6658, 0.3467], ["C", "2i", 0.1663, 0.5844, 0.2139], ["C", "2i", 0.1714, 0.3354, 0.6248], ["C", "2i", 0.2102, 0.7712, 0.5285], ["C", "2i", 0.2482, 0.7011, 0.4014], ["C", "2i", 0.3431, 0.8086, 0.587], ["O", "2i", 0.0898, 0.927, 0.7821], ["O", "2i", 0.1427, 0.4014, 0.7354], ["O", "2i", 0.1552, 0.6824, 0.0873], ["O", "2i", 0.1601, 0.0985, 0.2234], ["O", "2i", 0.219, 0.4344, 0.2286], ["O", "2i", 0.2652, 1.0016, 0.962], ["O", "2i", 0.3023, 0.51, 0.8897], ["O", "2i", 0.3085, 0.2931, 0.5464], ["O", "2i", 0.3729, 0.9412, 0.5316], ["O", "2i", 0.4326, 0.7027, 0.6797], ["O", "2i", 0.4473, 0.2213, 0.0769], ["O", "2i", 0.4885, 0.0799, 0.7574]], "relaxed_in": "r²SCAN+rVV10", "starting_structure": "a measured one from the Crystallography Open Database"}, "ground_state": {"method": "r²SCAN+rVV10", "program": "our DFT code", "energy_above_hull_meV_per_atom": 101, "magnetic_order_without_4f_moments": "none"}, "notes_on_the_results": {"notes": ["The basins leave out 3% of the cell, where the density is under 0.001 electrons per bohr³."]}, "run_times": {"this_property": ["Our DFT code, r²SCAN+rVV10 single point with Bader charges (66 atoms, 64 k-points): 62 s on 16 vCPUs (AMD EPYC)."]}}